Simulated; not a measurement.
{"material": "amorphous SiO₂/largely crystalline HfO₂ with an oxide layer of Nd, at 3.6×10¹⁴ cations/cm²", "family": "thinner and thicker dipole layers between amorphous silica and largely crystalline hafnia", "design": {"dopant": "Nd", "codopant": null, "share": 50, "cations": 4}, "added_cations_1e14_per_cm2": {"Nd": 3.63}, "method": "Learned potentials made this structure. NEP89 quenched the two films, and PET-MAD relaxed them, and then, with every mass set to 25 u, melted the middle of the stack at 5000 K, held it at 3200 K for 4.5 ps, cooled it to 1400 K in 9 ps and then to 100 K, and relaxed it. r²SCAN in our DFT code at 500 eV (PAW, Γ point, dipole correction) then relaxed it for up to 12 steps, towards 0.12 eV/Å. Atoms tagged 0 stayed where the potentials put them, and those tagged 2 moved as one body. The undoped stacks' and crystalline oxides' values were calculated beforehand in our DFT code, with the same PAW files. A threshold shift is the vacuum step of a blank, which is the same stack with a layer of HfO₂, less this stack's. The learned potential is poor for open 4f shells, so it melted La in place of Nd, and only the DFT relaxation tells the two apart. There Nd is trivalent, with its 4f electrons held in the core, so their levels are left out of the gap. The blank's layer has as many cations as this one. What HSE06 adds to the blank is taken from a blank with eight. No cell was tested for whether bonds still join the silica to the hafnia.", "check_against_measurements": "At this dose the method failed its check. With La, Al and Y, mean shifts from the blank were 0.165 V off, where predicting no shift gives 0.166, though the three came out in the measured order. From the stack with no layer, which wasn't the check's zero, they were 0.05 V off. The measured values were interpolated or scaled from other doses, and the other elements and quantities are unchecked at this one. No measured shift was compared for Nd.", "limits": "There is no silicon channel, gate metal or fixed charge, and the layer was put at the interface by hand. The potentials have no explicit long-range electrostatics. PET-MAD's energies favour large dipoles more than r²SCAN's do, so it probably exaggerates differences between layers. The slab's free faces can set its gap. The melt's height is fixed by an assumed volume for each oxide, which the added thickness mostly repeats.", "note": "This is one small glass. Its step scatters from glass to glass by 0.6 to 1.2 V, depending on the layer, so only the mean of many is a prediction. A state's shares are as our DFT code divides it among the atoms, and another division would give other shares.", "caution": "Some of these results are doubtful; see the notes after them.", "zero_of_the_shifts": "The blank only adds HfO₂ to HfO₂, which should shift nothing, yet its vacuum step lies 0.21 ± 0.05 V from that of the stack with no layer, for an unknown cause. So the zero of these shifts is unsure by about that much, and those from the blank were mostly more negative than the measured ones.", "threshold_shift_of_all_cells_V": {"mean": -0.3, "standard_error": 0.073, "cells": 127, "mean_from_the_stack_with_no_layer": -0.086}, "r2SCAN": {"vacuum_step_hafnia_less_silica_eV": 0.077, "slab_gap_eV": 4.283, "highest_filled_state_shares": {"Si": 0.0, "O": 0.95, "Hf": 0.05, "Nd": 0.01}, "lowest_empty_state_shares": {"Si": 0.01, "O": 0.4, "Hf": 0.57, "Nd": 0.02}, "threshold_shift_V": -0.576, "largest_force_left_eV_per_angstrom": 0.085, "dopants": {"Nd": {"effective_coordination_number": 5.05, "oxygen_bond_angstrom": 2.346, "share_of_its_oxygens_on_Si": 0.45, "share_of_its_oxygens_on_Hf": 0.7}}, "Si_O_Si_bridges": 41, "oxygens_on_one_Si": 14, "O_O_bonds": 0}, "structure_from_the_learned_potentials": {"cell_angstrom": [10.5, 10.5, 29.0], "elements": "Si O O Si Si Si Si O O Si Si O Si O O O O O O Si O O Si O O O O Si O Si O Si O O O O O O Si O O O Si O Si O Si Si O Si O Si Si O O Si O O O O O O O Si O Si O O O O O O O O O O Hf O O O O O O Hf Hf O Hf Hf Hf Hf O Hf O O Hf Hf Hf O O O O O O Hf Hf O O O O O O O Hf O O Hf O O O O O Hf O Hf O O O O O O O Hf O Hf O Hf Hf O O O Hf O Hf Hf Nd O O O Nd Nd O Nd O O", "tags": "1110011111001010100011011001101010001010101110000111001010011011011101011112112112111111121112112111212211211121221112212111221212211211211122111111111111", "positions_angstrom": [[9.411, 3.079, 11.722], [4.218, 4.294, 10.844], [0.251, 5.772, 18.877], [3.596, 3.694, 6.65], [5.059, 10.08, 8.47], [5.478, 1.157, 16.408], [0.632, 0.592, 11.88], [9.113, 2.762, 13.338], [5.57, 3.613, 13.12], [1.852, 7.258, 11.467], [6.963, 6.134, 8.238], [6.933, 4.547, 8.528], [9.88, 8.897, 10.737], [4.485, 0.013, 5.26], [2.906, 3.277, 12.967], [4.47, 0.942, 7.774], [0.789, 0.859, 13.476], [0.477, 1.61, 7.917], [4.698, 9.013, 7.322], [1.615, 8.083, 7.109], [0.48, 3.46, 15.178], [10.185, 5.768, 9.374], [4.222, 6.594, 6.603], [1.907, 0.136, 11.059], [8.082, 3.442, 10.858], [10.227, 4.294, 7.26], [6.672, 10.283, 8.637], [4.477, 7.098, 12.428], [4.141, 0.421, 12.336], [5.058, 1.201, 6.257], [4.97, 0.773, 14.911], [3.952, 9.093, 5.859], [9.804, 10.084, 9.628], [4.401, 7.62, 5.323], [2.312, 8.982, 5.9], [0.42, 6.954, 7.037], [10.067, 9.841, 12.082], [8.428, 6.353, 7.535], [4.313, 3.174, 9.683], [5.656, 6.439, 7.346], [0.761, 8.079, 10.551], [4.059, 3.789, 8.198], [3.502, 0.485, 10.857], [3.395, 1.927, 10.141], [7.238, 3.238, 9.46], [4.502, 2.638, 5.806], [7.608, 0.792, 7.738], [0.862, 3.185, 7.734], [8.03, 2.126, 8.609], [6.944, 7.827, 10.987], [3.461, 7.634, 11.288], [0.744, 4.858, 10.209], [9.959, 5.845, 7.776], [2.048, 3.235, 6.634], [8.58, 7.981, 11.033], [10.395, 0.1, 8.171], [6.74, 7.13, 9.528], [1.39, 3.783, 9.161], [3.802, 5.15, 6.002], [4.223, 9.936, 9.839], [6.104, 6.765, 12.022], [8.996, 0.065, 7.309], [10.178, 1.732, 11.231], [4.175, 4.114, 12.478], [0.916, 9.347, 7.91], [9.52, 3.865, 14.667], [5.821, 2.582, 9.795], [6.263, 9.155, 11.575], [6.688, 1.162, 6.422], [1.875, 5.769, 10.842], [2.917, 7.122, 7.518], [10.469, 4.245, 11.485], [9.013, 0.811, 15.829], [8.933, 10.273, 19.117], [3.297, 10.357, 19.499], [6.792, 0.335, 23.74], [10.147, 0.63, 17.568], [0.107, 6.608, 16.323], [8.722, 6.111, 22.1], [1.56, 3.24, 19.022], [1.418, 0.882, 16.718], [9.986, 4.071, 21.358], [7.295, 0.451, 13.444], [5.599, 9.947, 13.379], [7.69, 3.551, 17.781], [8.23, 5.496, 18.229], [9.149, 0.497, 13.891], [6.481, 6.604, 18.675], [0.152, 2.463, 20.304], [5.319, 5.911, 22.609], [9.191, 7.618, 19.986], [5.621, 2.445, 20.775], [4.367, 8.13, 13.686], [3.632, 9.502, 22.568], [7.008, 10.413, 19.05], [10.412, 6.003, 20.829], [7.658, 7.689, 21.394], [6.793, 2.014, 19.059], [7.754, 7.856, 17.436], [4.861, 7.601, 17.824], [6.704, 4.912, 23.584], [3.989, 2.432, 19.607], [0.424, 7.612, 21.864], [5.552, 9.954, 22.549], [2.974, 8.578, 18.586], [6.659, 8.531, 19.742], [7.466, 2.778, 21.65], [6.312, 6.203, 20.73], [4.291, 0.668, 17.367], [3.532, 7.686, 20.224], [2.044, 2.574, 21.485], [0.983, 8.445, 18.978], [2.796, 0.646, 21.312], [6.117, 7.982, 22.72], [3.386, 5.048, 18.6], [9.75, 7.32, 17.984], [5.97, 4.565, 18.507], [6.437, 0.367, 20.932], [4.678, 4.198, 21.586], [4.077, 5.671, 13.06], [3.565, 6.643, 23.112], [2.958, 4.202, 20.37], [6.244, 8.65, 15.094], [7.912, 9.236, 16.016], [8.6, 9.368, 22.011], [9.944, 0.903, 21.455], [9.113, 9.058, 14.412], [8.956, 2.498, 23.689], [9.92, 9.167, 16.935], [1.892, 5.737, 21.077], [4.512, 1.389, 22.136], [2.691, 1.543, 18.211], [9.118, 5.24, 13.95], [8.234, 1.027, 22.57], [6.726, 0.171, 16.985], [10.284, 9.401, 20.692], [8.358, 4.154, 22.785], [9.432, 2.509, 18.448], [5.905, 2.744, 16.563], [0.928, 0.762, 19.315], [2.515, 7.77, 21.867], [1.51, 9.701, 21.616], [4.471, 7.425, 15.83], [4.538, 4.448, 17.055], [6.852, 5.186, 14.026], [1.441, 7.408, 12.994], [3.307, 5.77, 15.995], [8.366, 3.693, 15.839], [0.866, 8.219, 14.976], [2.623, 1.895, 14.622], [2.837, 8.472, 16.461], [1.297, 4.743, 17.075], [5.842, 5.79, 16.048], [3.117, 3.009, 16.709]]}, "structure_after_r2SCAN": {"cell_angstrom": [10.5, 10.5, 29.0], "elements": "Si O O Si Si Si Si O O Si Si O Si O O O O O O Si O O Si O O O O Si O Si O Si O O O O O O Si O O O Si O Si O Si Si O Si O Si Si O O Si O O O O O O O Si O Si O O O O O O O O O O Hf O O O O O O Hf Hf O Hf Hf Hf Hf O Hf O O Hf Hf Hf O O O O O O Hf Hf O O O O O O O Hf O O Hf O O O O O Hf O Hf O O O O O O O Hf O Hf O Hf Hf O O O Hf O Hf Hf Nd O O O Nd Nd O Nd O O", "tags": "1110011111001010100011011001101010001010101110000111001010011011011101011112112112111111121112112111212211211121221112212111221212211211211122111111111111", "positions_angstrom": [[9.496, 3.16, 11.683], [4.304, 4.4, 10.794], [0.398, 5.952, 18.72], [3.596, 3.694, 6.65], [5.059, 10.08, 8.47], [5.604, 1.354, 16.276], [0.728, 0.657, 11.83], [9.225, 2.885, 13.298], [5.771, 3.758, 12.978], [1.961, 7.323, 11.411], [6.963, 6.134, 8.238], [6.933, 4.547, 8.528], [9.97, 8.941, 10.733], [4.485, 0.013, 5.26], [3.086, 3.406, 12.963], [4.47, 0.942, 7.774], [0.948, 0.948, 13.412], [0.477, 1.61, 7.917], [4.698, 9.013, 7.322], [1.615, 8.083, 7.109], [0.585, 3.643, 15.11], [10.215, 5.796, 9.366], [4.222, 6.594, 6.603], [1.952, 0.176, 10.958], [8.181, 3.505, 10.799], [10.227, 4.294, 7.26], [6.672, 10.283, 8.637], [4.585, 7.199, 12.359], [4.156, 0.499, 12.317], [5.058, 1.201, 6.257], [5.052, 0.963, 14.792], [3.952, 9.093, 5.859], [9.824, 10.126, 9.63], [4.401, 7.62, 5.323], [2.312, 8.982, 5.9], [0.42, 6.954, 7.037], [10.185, 9.898, 12.054], [8.428, 6.353, 7.535], [4.362, 3.229, 9.69], [5.656, 6.439, 7.346], [0.844, 8.131, 10.506], [4.059, 3.789, 8.198], [3.541, 0.549, 10.835], [3.428, 2.001, 10.149], [7.268, 3.251, 9.463], [4.502, 2.638, 5.806], [7.608, 0.792, 7.738], [0.862, 3.185, 7.734], [8.03, 2.126, 8.609], [7.03, 7.911, 10.938], [3.573, 7.674, 11.192], [0.811, 4.914, 10.183], [9.959, 5.845, 7.776], [2.048, 3.235, 6.634], [8.663, 8.036, 11.007], [10.395, 0.1, 8.171], [6.792, 7.165, 9.504], [1.39, 3.783, 9.161], [3.802, 5.15, 6.002], [4.245, 9.973, 9.842], [6.225, 6.867, 11.998], [8.996, 0.065, 7.309], [10.23, 1.784, 11.222], [4.334, 4.234, 12.435], [0.916, 9.347, 7.91], [9.64, 4.05, 14.565], [5.855, 2.599, 9.826], [6.352, 9.255, 11.492], [6.688, 1.162, 6.422], [1.954, 5.839, 10.767], [2.917, 7.122, 7.518], [10.575, 4.304, 11.474], [9.122, 0.98, 15.726], [9.038, 10.482, 18.962], [3.407, 10.54, 19.344], [6.913, 0.546, 23.58], [10.284, 0.8, 17.43], [0.229, 6.738, 16.165], [8.842, 6.322, 21.94], [1.679, 3.44, 18.858], [1.556, 1.05, 16.566], [10.107, 4.282, 21.199], [7.422, 0.564, 13.362], [5.713, 10.092, 13.294], [7.815, 3.743, 17.655], [8.355, 5.677, 18.118], [9.272, 0.662, 13.804], [6.597, 6.807, 18.53], [0.26, 2.675, 20.152], [5.44, 6.122, 22.45], [9.313, 7.817, 19.819], [5.731, 2.667, 20.638], [4.469, 8.276, 13.57], [3.753, 9.714, 22.408], [7.117, 10.628, 18.907], [10.532, 6.211, 20.674], [7.779, 7.9, 21.234], [6.91, 2.228, 18.916], [7.879, 8.0, 17.266], [4.975, 7.793, 17.652], [6.825, 5.124, 23.424], [4.098, 2.615, 19.473], [0.545, 7.823, 21.704], [5.673, 10.165, 22.39], [3.102, 8.768, 18.433], [6.786, 8.739, 19.576], [7.586, 2.989, 21.491], [6.443, 6.403, 20.571], [4.437, 0.879, 17.262], [3.67, 7.884, 20.068], [2.164, 2.786, 21.325], [1.123, 8.642, 18.838], [2.917, 0.857, 21.153], [6.238, 8.193, 22.56], [3.487, 5.218, 18.431], [9.872, 7.456, 17.826], [6.079, 4.776, 18.335], [6.558, 0.578, 20.773], [4.798, 4.409, 21.427], [4.212, 5.785, 13.024], [3.686, 6.854, 22.952], [3.064, 4.408, 20.224], [6.358, 8.844, 14.952], [8.023, 9.404, 15.894], [8.721, 9.58, 21.852], [10.065, 1.114, 21.295], [9.278, 9.221, 14.342], [9.077, 2.71, 23.53], [10.06, 9.331, 16.821], [2.013, 5.948, 20.918], [4.633, 1.6, 21.977], [2.806, 1.747, 18.07], [9.231, 5.384, 13.784], [8.355, 1.238, 22.411], [6.847, 0.364, 16.829], [10.408, 9.6, 20.547], [8.479, 4.365, 22.625], [9.561, 2.706, 18.286], [6.028, 2.934, 16.415], [1.059, 0.978, 19.164], [2.636, 7.981, 21.708], [1.631, 9.912, 21.456], [4.549, 7.589, 15.679], [4.651, 4.627, 16.899], [6.984, 5.33, 13.939], [1.594, 7.525, 12.937], [3.375, 5.955, 15.888], [8.456, 3.906, 15.706], [0.963, 8.372, 14.895], [2.739, 1.982, 14.554], [2.924, 8.672, 16.282], [1.464, 4.921, 16.936], [5.922, 5.971, 15.854], [3.229, 3.187, 16.537]]}, "notes_on_the_results": {"known_limit": "Where our DFT code holds a lanthanide's 4f shell in the core, it uses pslibrary's PAW files with an added f projector. That projector was set by agreement with VASP, so a repeat in VASP isn't wholly independent. "}, "run_times": ["melt and quench of 2 cells with the learned potential PET-MAD, 64 runs (154 atoms): 2,499 to 5,071 s each on 4 vCPUs (AMD EPYC, Intel Xeon).", "r²SCAN relaxation in our DFT code, 127 runs (154 atoms): 107 to 627 s each on 16 vCPUs (AMD EPYC, Intel Xeon).", "HSE06 single point in our DFT code, 4 runs (154 atoms): 523 to 857 s each on 16 vCPUs (AMD EPYC, Intel Xeon)."]}